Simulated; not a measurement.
{"formula": "GdZn12", "space_group": "I4/mmm", "property": "relaxed structure and formation energy", "method": {"name": "r²SCAN", "program": "dft", "known_error": "On alloys and other crystals with few anions or none in our tests, it missed measured formation enthalpies by 0.05 eV per atom and volumes by 1.5% on average. Its competing phases and elements may have used one too. Put on one zero, their energies agreed within 0.13 meV per atom in nine of ten, but about one magnetic run in fifty ended in another state."}, "notes": ["A learned potential took the relaxation's first steps, and DFT finished it. No distortion of lower symmetry was looked for, except any that an order of spins or orbitals brings, so the crystal may be unstable against one.", "The hull is built from a list of measured and predicted phases of these elements, in the same method. Most of those were relaxed by a learned potential and then loosely by DFT, which in a few left the potential's cell as it was.", "The states at the Fermi level are averaged over about 0.1 eV.", "A label such as Zn1 counts that element's sites, in the structure's order.", "The formation energy is relative to ferromagnetic hcp Gd and hcp Zn.", "Our list of phases has no other structure of this formula, so none was compared.", "r²SCAN can choose the wrong magnetic order in a metal."], "structure": {"cell": {"a": 8.777, "c": 5.121}, "sites": [["Gd", "2a", 0, 0, 0], ["Zn", "8f", 0.25, 0.25, 0.25], ["Zn", "8i", 0.355, 0, 0], ["Zn", "8j", 0.2809, 0.5, 0]], "relaxed_in": "r²SCAN", "before_relaxation": {"source": "a calculated one from the Open Quantum Materials Database", "space_group": "I4/mmm", "cell": {"a": 8.857, "c": 5.186}, "sites": [["Gd", "2a", 0, 0, 0], ["Zn", "8f", 0.25, 0.25, 0.25], ["Zn", "8i", 0.3542, 0, 0], ["Zn", "8j", 0.2826, 0.5, 0]]}}, "values": {"formation_energy_eV_per_atom": -0.208, "energy_above_hull_meV_per_atom": 6, "cohesive_energy_eV_per_atom": 1.88, "band_gap_eV": 0.0, "states_at_fermi_level_per_eV_per_atom": 0.18, "unenhanced_sommerfeld_coefficient_mJ_per_K2_per_mol_of_atoms": 0.42, "density_g_per_cm3": 7.93, "volume_Å3_per_atom": 15.17, "magnetic_order": "antiferromagnetic", "kind_of_order_is_decided_in_this_method": true, "net_moment_μB_per_formula_unit": 0.0, "dimensions_of_bonding": 3, "is_polar": false, "nearest_neighbours_Å": {"Zn–Zn": 2.55, "Gd–Zn": 3.12}, "neighbours": {"Gd": "20 Zn (4 at 3.12, 8 at 3.20 and 8 at 3.36 Å)", "Zn1": "10 Zn (4 at 2.55, 2 at 2.56 and 4 at 2.70 Å) and 2 Gd at 3.36 Å [icosahedron]", "Zn2": "13 Zn at 2.55 to 3.13 Å and 1 Gd at 3.12 Å", "Zn3": "10 Zn at 2.55 to 2.82 Å and 2 Gd at 3.20 Å [distorted icosahedron]"}, "lowest_mixture_of_other_formulas": [{"formula": "GdZn11", "space_group": "I4_1/amd", "share_of_atoms": 0.923, "formation_energy_eV_per_atom": -0.232, "structure_is_by_analogy": true}, {"formula": "Zn", "share_of_atoms": 0.077}], "energy_above_that_mixture_meV_per_atom": 6}, "notes_on_the_results": {"notes": ["The relaxed crystal is itself among the listed phases, one built by analogy with a form of TbZn₁₂."]}, "run_times": {"relaxation_and_ground_state": ["r²SCAN single point, 2 runs (13 atoms, spin-polarised): 17 s (45 k-points) and 23 s (256 k-points, light settings) on 4 vCPUs (AMD EPYC).", "r²SCAN single point, 5 runs (spin-polarised): from 15 s (26 atoms, 128 k-points, light settings) to 27 s (26 atoms, 250 k-points) on 16 vCPUs (AMD EPYC), summing to 96 s.", "r²SCAN relaxation, 3 runs (spin-polarised): from 16 s (13 atoms, 180 k-points, 6 steps) to 41 s (26 atoms, 250 k-points, 4 steps) on 16 vCPUs (AMD EPYC), summing to 78 s.", "r²SCAN single point with band energies (26 atoms, 250 k-points, bands at 69 k-points, spin-polarised): 61 s on 16 vCPUs (AMD EPYC).", "Together these used 65 vCPU-minutes."]}}